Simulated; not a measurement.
{"formula": "CsTlAg2F6", "space_group": "R3", "property": "relaxed structure and formation energy", "method": {"name": "r²SCAN", "program": "our DFT code", "known_error": "On oxides and halides in our tests, it missed measured formation enthalpies by 0.07 eV per atom and volumes by 1% on average. Its competing phases and elements may have used any of our builds. Put on one zero, their energies agreed within 0.13 meV per atom in nine of ten, but about one magnetic run in fifty ended in another state."}, "notes": ["The values with spin–orbit coupling rest on a further run, with no atom moved. All the others leave it out. In our tests on six compounds, our DFT code and VASP differed by 0.01 eV per atom on average in the coupling's effect on the formation energy.", "The hull is built from a list of measured and predicted phases of these elements, in the same method. Most of those were relaxed by a learned potential and then loosely by DFT, which in a few left the potential's cell as it was.", "In our tests the cohesive energies of 22 transition metals missed by 0.4 eV per atom on average, and a compound carries its elements' errors in proportion.", "Without spin–orbit coupling, which lowers free atoms of Tl, Pb, Bi and Po, the cohesive energy is too high.", "A label such as Ag1 counts that element's sites, in the structure's order.", "The formation energy is relative to bcc Cs, hcp Tl, fcc Ag and F₂ molecules.", "Our list of phases has no other structure of this formula, so none was compared.", "r²SCAN puts Cu's and Ag's filled d levels too high, so such a compound's gap is typically 1 to 2 eV too narrow, and can close."], "structure": {"cell": {"a": 6.202, "c": 16.76}, "sites": [["Cs", "3a", 0, 0, 0], ["Tl", "3a", 0, 0, 0.4668], ["Ag", "3a", 0, 0, 0.2646], ["Ag", "3a", 0, 0, 0.7895], ["F", "9b", 0.0336, 0.3563, 0.1974], ["F", "9b", 0.0339, 0.5634, 0.0457]], "relaxed_in": "r²SCAN", "before_relaxation": {"source": "a calculated one from the Alexandria database", "space_group": "R3", "cell": {"a": 6.375, "c": 16.928}, "sites": [["Cs", "3a", 0, 0, 0], ["Tl", "3a", 0, 0, 0.474], ["Ag", "3a", 0, 0, 0.2688], ["Ag", "3a", 0, 0, 0.7861], ["F", "9b", 0.0339, 0.3571, 0.203], ["F", "9b", 0.0411, 0.5884, 0.053]]}}, "values": {"formation_energy_eV_per_atom": -1.862, "energy_above_hull_meV_per_atom": 60, "cohesive_energy_eV_per_atom": 3.24, "band_gap_eV": 1.1, "gap_is_direct": true, "least_direct_gap_eV": 1.1, "density_g_per_cm3": 5.95, "volume_Å3_per_atom": 18.61, "magnetic_order": "none", "formation_energy_with_spin_orbit_eV_per_atom": -1.847, "band_gap_with_spin_orbit_eV": 1.05, "least_direct_gap_with_spin_orbit_eV": 1.06, "dimensions_of_bonding": 3, "is_polar": true, "nearest_neighbours_Å": {"Tl–F": 2.18, "Ag–F": 2.38, "Cs–F": 2.92}, "neighbours": {"Cs": "9 F (3 at 2.92, 3 at 3.17 and 3 at 3.48 Å) [3 more F at 3.93 Å]", "Tl": "6 F (3 at 2.18 and 3 at 2.20 Å) [TlF₆ octahedron, angles 80 to 101°]", "Ag1": "6 F (3 at 2.39 and 3 at 2.52 Å)", "Ag2": "6 F (3 at 2.38 and 3 at 2.54 Å)", "F1": "1 Tl at 2.18 Å, 2 Ag at 2.39 and 2.54 Å and 1 Cs at 3.17 Å", "F2": "1 Tl at 2.20 Å, 2 Ag at 2.38 and 2.52 Å and 2 Cs at 2.92 and 3.48 Å"}, "shortest_distances_of_other_pairs_Å": {"Tl–Ag": 3.39, "Cs–Ag": 3.53}, "lowest_mixture_of_other_formulas": [{"formula": "Cs2TlAgF6", "space_group": "Fm-3m", "share_of_atoms": 0.5, "formation_energy_eV_per_atom": -2.319, "structure_is_from": "the Materials Project"}, {"formula": "TlAg2F5", "space_group": "Pnma", "share_of_atoms": 0.4, "formation_energy_eV_per_atom": -1.617, "structure_is_from": "Alexandria"}, {"formula": "AgF", "space_group": "P6_3/mmc", "share_of_atoms": 0.1, "formation_energy_eV_per_atom": -1.159, "structure_is_from": "our own calculations"}], "energy_above_that_mixture_meV_per_atom": 60}, "notes_on_the_results": {"notes": ["DFT reaches this structure both by itself and after a learned potential has taken the relaxation's first steps. No distortion of lower symmetry was looked for, except any that an order of spins or orbitals brings, so the crystal may be unstable against one.", "Through its 6 F, Tl shares a face with 1 Ag, edges with 3 Ag, and corners with 3 Ag. Through its 6 F, Ag1 shares a face with 1 Tl, and corners with 3 Tl and 6 Ag (Ag–F–Ag 121 to 158°). Through its 6 F, Ag2 shares edges with 3 Tl, and corners with 6 Ag (Ag–F–Ag 121 to 158°). That count leaves out Cs.", "The AgF in the mixture lies 20 meV per atom below a measured form, which is in space group Fm-3m (COD 9008598).", "No lower state came from starting with parallel or opposed spins.", "The band gap is direct, at Γ. The valence bands are as high at the zone-boundary point k = (0, 0.5, 1), to within 0.01 eV. Here k is in the reciprocal axes of the conventional cell."]}, "run_times": {"relaxation_and_ground_state": ["The learned potential PET-MAD, first guess at the structure, which DFT may not use (10 atoms): 14 s on 4 vCPUs (Intel Xeon).", "Our DFT code, r²SCAN single point, 6 runs (10 atoms): from 8 s (50 k-points) to 20 s (6×6×6 k-mesh) on 4 vCPUs (Intel Xeon), summing to 82 s.", "Our DFT code, r²SCAN relaxation, 2 runs (10 atoms, 6 steps): 12 s (3×3×3 k-mesh) and 24 s (100 k-points) on 4 vCPUs (Intel Xeon).", "Our DFT code, r²SCAN single point with band energies, 2 runs (10 atoms, 4×4×4 k-mesh): 10 s (bands at 10 k-points) and 35 s (bands at 68 k-points) on 4 vCPUs (Intel Xeon).", "Our DFT code, r²SCAN+SOC single point with band energies (10 atoms, 50 k-points, bands at 10 k-points): 10 s on 16 vCPUs (Intel Xeon).", "Together these used 14 vCPU-minutes."]}}